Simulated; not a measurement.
{"formula": "YCuO2", "space_group": "R-3m", "property": "point defect", "of": {"defect": "interstitial Cu"}, "method": {"name": "HSE06 supercell at one k-point, with the atoms held where r²SCAN left them after a search in PBEsol, and corrected for its size", "program": "VASP 6.6.1, with our DFT code for the band gap and the permittivities, and pydefect 0.10.1 for the correction", "known_error": "This sort of defect wasn't checked systematically, but donors' levels deeper than 0.1 eV were 0.3 eV from measured ones on average, and anion vacancies' 0.5 eV."}, "notes": ["Charges from +3 to −1 were calculated, in a supercell of 64 atoms whose images lie 9.9 Å apart. There, at one mean-value k-point, away from Γ, VASP relaxed ten defect structures with PBEsol, and then, with r²SCAN, the best at each charge that the defect held. A relaxation stops, often at its first step in the second functional, once it is predicted to gain under 4 meV more in the first or 8 meV in the second, and that gain is counted. One that runs out of steps may have up to 50 meV left. The size correction (after Kumagai and Oba) uses a static permittivity of 7.7 to 11.7 by axis.", "Where Cu has a partly filled d or f shell, its levels are less sure, since its structures and spins are r²SCAN's, and a hybrid too can misplace such a shell.", "Each charge's spin was chosen in PBEsol, at a k-point that splits degenerate levels, so a higher one may be the true one. Only its likeliest places were calculated, so a lower one may have been missed. Only the nearest neighbours are listed, so longer bonds may be left out.", "The remaining notes are on the crystal's structure and ground state.", "r²SCAN binds monovalent Cu in oxides too weakly against divalent Cu and the metal, by about 0.1 eV for each Cu atom in our test against measurement. So it makes Cu₂O unstable against CuO and Cu, though the real one is stable.", "r²SCAN puts Cu's and Ag's filled d levels too high, so such a compound's gap is typically 0.8 to 1.5 eV too narrow, and can close."], "caution": "Some of these results are doubtful; see the notes after them.", "structure": {"cell": {"a": 3.533, "c": 17}, "sites": [["Y", "3a", 0, 0, 0], ["Cu", "3b", 0, 0, 0.5], ["O", "6c", 0, 0, 0.3936]], "relaxed_in": "r²SCAN", "starting_structure": "a calculated one from the Materials Project"}, "values": {"host_band_gap_eV": 3.92, "stable_charges": [1, 0, -1], "transition_levels": [{"charges": "+1/0", "above_valence_band_eV": 2.7, "below_conduction_band_eV": 1.21}, {"charges": "0/-1", "above_valence_band_eV": 3.11, "below_conduction_band_eV": 0.81}]}, "ground_state": {"method": "r²SCAN", "program": "our DFT code", "energy_above_hull_meV_per_atom": 21, "magnetic_order": "none"}, "notes_on_the_results": {"notes": ["VASP then ran HSE06 on three of the defect's structures and on the perfect cell, with the atoms held. Those are the states that were stable in r²SCAN or might become so, and the hybrid hasn't tested any other charge. The valence-band top is the perfect cell's highest level, moved by r²SCAN's step from its k-point to the true top, and the gap of 3.9 eV is HSE06's by our DFT code.", "As the Fermi level rises through the gap, the defect's charge goes from +1 to 0, then −1. (+1/0) lies 2.70 eV above the valence-band top and 1.21 eV below the conduction-band bottom. (0/−1) lies 3.11 eV above the valence-band top and 0.81 eV below the conduction-band bottom.", "Counting from the valence-band top, the study from r²SCAN's energies, in the same gap, has (+1/0) at 2.51 eV; (0/−1) at 2.85 eV.", "At a charge of +1, it has 3 O at 2.16 to 2.20 Å and 3 Cu at 2.38 Å. At a charge of 0, with one unpaired electron and 62% of the atoms' spin on four Cu, it has 3 Cu at 2.36 Å, 3 O at 2.48 to 2.54 Å and 4 Y at 3.01 to 3.15 Å. At a charge of −1, it has 3 Cu at 2.39 Å, 3 O at 2.68 to 2.77 Å and 4 Y at 2.81 to 3.16 Å.", "HSE06 often makes so wide a gap too narrow, by a few tenths of an eV or, in the widest, by over 2 eV, so levels may lie further from one edge or both than is given, and one just inside the true gap may be missed.", "Another form of this crystal is 1 meV per atom lower, so this one may be unstable to a distortion that this supercell can't hold."]}, "run_times": {"this_property": ["Our DFT code, r²SCAN single point (4 atoms, 196 k-points): 4 s on 4 vCPUs (AMD EPYC).", "Our DFT code, HSE06 single point with band energies, 2 runs (4 atoms, 196 k-points): 15 s (bands at 1 k-point) and 17 s (bands at 3 k-points) on 16 vCPUs (AMD EPYC).", "Our DFT code, r²SCAN single point with band energies (4 atoms, 320 k-points, bands at 4 k-points): 4 s on 4 vCPUs (AMD EPYC).", "Our DFT code, r²SCAN DFPT Γ-point phonons, permittivity and Born charges with their ground state (4 atoms, 256 k-points, further k-points of its own for the field's response): 19 s on 4 vCPUs (AMD EPYC).", "pydefect, finite-size charge corrections, 12 runs: 2 to 3 s each on 4 vCPUs (AMD EPYC), summing to 35 s.", "Its runs, timed or not, include those on the perfect crystal, and the semilocal search for the defect's structures."]}}